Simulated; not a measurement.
{"formula": "CsScSnF6", "space_group": "P3", "property": "Mössbauer parameters", "of": {"nucleus": "119Sn"}, "method": {"name": "r²SCAN", "program": "dft", "known_error": "In our tests its isomer shifts missed 27 measured ones by 0.12 mm/s on average, and its splittings were typically a quarter off, and too large for tin(II)."}, "notes": ["The parameters are for atoms at rest. Velocities are for the γ ray of 23.87 keV. The splitting has the sign of eQVzz, for the excited level's tabulated quadrupole moment Q of −132 mb (Stone, IAEA, INDC(NDS)-0833, 2021).", "The isomer shift is against CaSnO₃ or SnO₂, from the density at the nucleus by a straight line that is fitted to the measured shifts of 27 sites. How well it ranks similar crystals hasn't been tested.", "Spin–orbit coupling is left out, which can move the gradients at and beside Sn. In our tests it moved some heavy elements' by next to nothing, and Bi's in Bi₂Se₃ by over half.", "The remaining notes are on the crystal's structure and ground state.", "The gap of a halide in r²SCAN is typically 25 to 35% too narrow, by our tests."], "values": {"sites": {"Sn": {"isomer_shift_mm_per_s": 3.87, "quadrupole_splitting_mm_per_s": 1.27, "Vzz_1e21_V_per_m2": -15.3, "asymmetry": 0, "Vzz_axis": "along c"}}}, "structure": {"cell": {"a": 5.971, "c": 5.796}, "sites": [["Cs", "1a", 0, 0, 0], ["Sc", "1b", "1/3", "2/3", 0.4314], ["Sn", "1c", "2/3", "1/3", 0.4813], ["F", "3d", -0.0115, 0.4587, 0.2391], ["F", "3d", 0.112, 0.7604, 0.6046]], "relaxed_in": "r²SCAN", "starting_structure": "a calculated one from the Alexandria database"}, "ground_state": {"method": "r²SCAN", "program": "dft", "energy_above_hull_meV_per_atom": 68, "magnetic_order": "none"}, "notes_on_the_results": {"notes": ["By Löwdin's projections, Sn's valence shell holds 1.79 s and 1.00 p electrons, of which the p orbital along the axis of Vzz holds 0.42 electrons, and the two across it 0.29 each on average. These counts move charge from anions to cations, so they compare only between sites with like neighbours, and to about 0.03 electron. In our tests an imbalance of under 0.2 electron followed the gradient poorly. In a few test crystals an s electron was worth about +3.6 mm/s of shift, and a p electron −0.4."]}, "run_times": {"this_property": ["r²SCAN single point with electric field gradients (9 atoms, 300 k-points): 22 s on 4 vCPUs (Intel Xeon).", "r²SCAN single point (9 atoms, 300 k-points): 33 s on 4 vCPUs (Intel Xeon).", "Together these used 3.7 vCPU-minutes."]}}